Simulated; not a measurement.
{"formula": "Ni2Ta9Se6", "space_group": "P-62m", "property": "optical response and colour of a metal", "method": {"name": "r²SCAN", "program": "dft", "known_error": "In our tests on 21 metals, its reflectance near 633 nm missed the measured one by 4 percentage points in the median, but by 19 to 28 in copper, TiN and AuAl₂, and in an earlier test by 38 in VN."}, "notes": ["The spectrum is that of independent particles, without local fields or spin–orbit coupling. The free electrons' damping isn't calculated, but taken as 0.1 eV. The transitions between bands are smeared by 0.1 eV, and their lifetimes, which would smooth peaks and dips, are left out.", "A reflectance is a flat surface's at normal incidence, and the colour is that of its mirror reflection in daylight. They and ε are means over polarisations. The film is free-standing and has that mean ε, and the sunlight is AM1.5G. The sphere is far smaller than the wavelength, and a value for a range is a mean over photon energy.", "The lowest plasmon is taken as the first energy at which ε₁ rises through zero with an ε₂ under 2, or under 5 if that zero is sharp. The strongest peak of energy loss can lie far higher. Over 8 eV ε₁ often grazes zero, so the plasmon can be many eV wide, and another zero could have counted. Its energy hasn't been tested against measurement."], "caution": "Some of these results are doubtful; see the notes after them.", "structure": {"cell": {"a": 10.368, "c": 3.463}, "sites": [["Ni", "2c", "1/3", "2/3", 0], ["Ta", "3f", 0.4555, 0, 0], ["Ta", "6k", 0.2034, 0.7319, 0.5], ["Se", "3f", 0.7124, 0, 0], ["Se", "3g", 0.264, 0, 0.5]], "relaxed_in": "r²SCAN", "starting_structure": "a guess, made by putting other elements into another crystal's structure, and relaxing or resizing it with learned potentials"}, "values": {"unscreened_plasma_energy_of_free_electrons_eV": 1.37, "least_unscreened_plasma_energy_over_polarisations_eV": 0.58, "polarisation_of_plasmon_and_onset": "along c", "lowest_plasmon_eV": 20.73, "interband_onset_eV": null, "reflectance_percent": {"450 nm": 41, "550 nm": 43, "633 nm": 43, "650 nm": 45}, "permittivity_at_633_nm": {"ε1": 4.7, "ε2": 14}, "interband_ε2": {"0.5 eV": 38, "0.75 eV": 26, "1 eV": 28, "1.25 eV": 23, "1.5 eV": 23, "2 eV": 14, "3 eV": 13, "5 eV": 11}, "colour_CIELAB": {"L*": 72, "a*": -2, "b*": 2, "C*": 3}, "sunlight_absorbed_by_an_opaque_piece_percent": 51, "daylight_through_a_10_nm_film_percent": 30, "width_of_hyperbolic_range_eV": 0.0, "absorption_of_a_small_sphere_in_water_um2_per_um3": {"400 to 700 nm": 13, "700 to 1350 nm": 4.7}, "mean_interband_ε2_from_800_to_2500_nm": 26}, "ground_state": {"method": "r²SCAN", "program": "dft", "energy_above_hull_meV_per_atom": 27, "magnetic_order": "none"}, "notes_on_the_results": {"notes": ["The free electrons' plasma energy is 1.37 eV (0.6 across c and 2.2 along c). The plasmon is given for light polarised along c, where the crystal conducts best. That polarisation's ε₁ first rises through zero at 0.31 eV, but with an ε₂ of 87 that is too damped to count as a plasmon. The lowest zero that is sharp, or has little loss, is the plasmon at 20.73 eV.", "For light polarised along c, the ε₂ of the transitions between bands is already over 1 at 0.3 eV, the lowest energy that is looked at, so no onset is given. A clear window, in which it stays under 1 just above the plasmon, is looked for only where the plasmon lies under 5 eV.", "The absorption of a small sphere of it in water has no strong, clear peak between 0.5 and 5 eV, but rises to 43 μm² per μm³ by 5 eV. The sphere's plasmon needs ε₁ near −3.5 and a small ε₂.", "From 5.17 eV to 6.71 eV, ε₁ is negative for one polarisation and positive for another, and that is the widest of several such stretches. But to count as hyperbolic it has to be larger in size than ε₂ in both, and no such range is 0.05 eV wide. Within that stretch it comes nearest at 5.77 eV, where ε is 1.5 + 9.5i across c and −1.5 + 9.5i along c.", "Its free electrons move almost only along one direction. Such a metal often opens a gap by a Peierls distortion, which needs a larger cell or less symmetry than the relaxation allows."]}, "run_times": {"this_property": ["r²SCAN single point with independent-particle optics (17 atoms, 325 k-points, 274 bands, k·p interpolation between the k-points): 9.7 min on 4 vCPUs (Intel Xeon)."]}}